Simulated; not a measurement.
{"formula": "Mg2Pt", "space_group": "I4/mcm", "property": "electron–phonon coupling and superconductivity", "method": {"name": "Harmonic phonons and their coupling to the electrons by linear response in PBEsol, with spin–orbit coupling, and then the isotropic Eliashberg equations, with an assumed μ* of 0.13, the conventional value (arXiv:cond-mat/9604124), which we take at the phonons' root mean square energy", "program": "dft", "known_error": "In our tests on 11 heavy superconductors it gave 0.4 to 3.4 times the measured transition temperatures, and typically 0.8 times."}, "notes": ["The mesh of phonons stands for a supercell 11 Å wide. The electrons' smearing of 0.4 eV, with which the phonons were calculated, can hide a weak charge-density wave. For the sums over the Fermi surface, the phonons and their coupling were interpolated onto a much denser mesh.", "A transition temperature of zero means that none was found down to 0.1 K.", "It's in PBEsol since the DFT code's linear response in r²SCAN doesn't take spin–orbit coupling."], "caution": "Some of these results are doubtful; see the notes after them.", "structure": {"cell": {"a": 6.314, "c": 5.643}, "sites": [["Mg", "8h", 0.1829, 0.6829, 0], ["Pt", "4a", 0, 0, 0.25]], "relaxed_in": "r²SCAN", "starting_structure": "a calculated one from the Materials Project"}, "values": {"electron_phonon_coupling_lambda": 0.18, "lambda_by_the_element_that_moves": {"Mg": 0.11, "Pt": 0.08}, "three_lowest_branches_share_of_lambda_percent": 28, "most_strongly_coupled_share_of_the_zone_that_gives_half_of_lambda_percent": 42, "superconducting_temperature_K": 0.0, "superconducting_temperature_at_other_mu_star_K": {"0.10": 0, "0.16": 0}, "superconducting_temperature_anisotropic_K": 0.0, "sommerfeld_coefficient_with_phonon_enhancement_mJ_per_K2_per_mol_of_formula_units": 2.6, "states_of_both_spins_at_fermi_level_per_eV_per_atom": 0.31, "plasma_energy_eV": 4.6, "root_mean_square_fermi_speed_1e6_m_per_s": 0.7, "coupling_weighted_logarithmic_mean_phonon_energy_meV": 16, "coupling_weighted_root_mean_square_phonon_energy_meV": 22, "lambda_times_mean_square_phonon_energy_meV2": 86, "phonon_energy_below_which_half_of_lambda_lies_meV": 19, "highest_phonon_energy_meV": 42}, "ground_state": {"method": "r²SCAN", "program": "dft", "energy_above_hull_meV_per_atom": 0, "magnetic_order": "none"}, "notes_on_the_results": {"notes": ["The values aren't for the structure given, but for the one to which it relaxes again in PBEsol without spin–orbit coupling, where its volume is 0.7% smaller.", "With an eighth of the points on the mesh for the Fermi surface, λ comes out 12% higher. The density of states on the mesh for the Fermi surface is 6% below the converged one, so λ is probably about as much too low. The figure that is given for the states at the Fermi level is the converged one, and not the mesh's. The phonons' own mesh wasn't refined. At q = (0.5, 0, 0.5) in the reciprocal axes of the cell that is given, where a distortion would double the primitive cell, the phonons are merely interpolated, so an instability there could be missed."]}, "run_times": {"this_property": ["PBEsol single point, 2 runs (6 atoms): 3 s (72 k-points) and 11 s (768 k-points) on 4 vCPUs.", "PBEsol relaxation (6 atoms, 7×7×7 k-mesh, 6 steps): 7 s on 4 vCPUs (AMD EPYC 9R45).", "PBEsol+SOC DFPT electron–phonon coupling with its ground state, Boltzmann resistivity and Eliashberg equations (6 atoms, 432 k-points, 16-point q-mesh, 8,192-point fine k- and q-mesh): 1.7 h on 60 vCPUs (Intel Xeon).", "Together these used 103 vCPU-hours."]}}